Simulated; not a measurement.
{"formula": "Bi4MgO8", "space_group": "P1", "property": "electronic permittivity and Born charges", "method": {"name": "HSE06 perturbation theory, with the ions held, on the structure from r²SCAN", "program": "dft", "known_error": "In our tests of HSE06 on 19 crystals without moments, the electronic permittivity was typically 2% from the measured one, and at worst 35% too low."}, "notes": ["The indices and the reflectance, at normal incidence, hold well below the gap and above the vibrations, and the polarisability is by Clausius and Mossotti's relation. A single permittivity is a mean over directions, and the single index and the reflectance follow from the mean electronic permittivity. The principal indices are listed lowest first, and the birefringence is their spread.", "Tensors have x along a and y in the plane of a and b, and a Born tensor is that of the atom at its site's listed position, with a row for each direction of the field. An element's sites are numbered in the structure's order.", "The structure's stability wasn't tested in HSE06.", "The values leave out spin–orbit coupling.", "The remaining notes are on the crystal's structure and ground state.", "The gap in r²SCAN is typically 20 to 30% too narrow, by our tests."], "caution": "The crystal's structure or ground state is in some doubt; see the notes after the results.", "structure": {"cell": {"a": 5.727, "b": 6.18, "c": 6.468, "alpha": 107.2, "beta": 89.02, "gamma": 111.44}, "sites": [["Bi", "1a", 0, 0, 0], ["Bi", "1a", 0.2276, 0.4653, 0.6686], ["Bi", "1a", 0.4481, 0.9224, 0.2748], ["Bi", "1a", 0.7854, 0.5751, 0.418], ["Mg", "1a", 0.6563, 0.3473, 0.9085], ["O", "1a", 0.2316, 0.7715, 0.9631], ["O", "1a", 0.1725, 0.678, 0.4337], ["O", "1a", 0.2148, 0.144, 0.3088], ["O", "1a", 0.2825, 0.2472, 0.8786], ["O", "1a", 0.7888, 0.8629, 0.7025], ["O", "1a", 0.7382, 0.7039, 0.0953], ["O", "1a", 0.8313, 0.3641, 0.6438], ["O", "1a", 0.7713, 0.2083, 0.1083]], "relaxed_in": "r²SCAN", "starting_structure": "a calculated one from the Materials Project"}, "values": {"electronic_permittivity": 5.42, "refractive_index": 2.33, "principal_refractive_indices": [2.223, 2.321, 2.433], "birefringence": 0.21, "reflectance_below_the_gap": 0.159, "electronic_polarisability_Å3_per_formula_unit": 28.8, "electronic_permittivity_tensor": [[5.15, -0.21, -0.18], [-0.21, 5.23, -0.05], [-0.18, -0.05, 5.87]], "born_charges_e": [{"site": "Bi1", "mean": 5.05, "tensor": [[5.09, -0.23, 0.17], [0.46, 4.92, -0.08], [-0.55, -0.61, 5.14]]}, {"site": "Bi2", "mean": 4.47, "tensor": [[3.72, -0.55, -0.18], [-1.28, 4.42, -0.09], [0.41, 0.21, 5.27]]}, {"site": "Bi3", "mean": 4.38, "tensor": [[5.13, 0.5, -0.54], [0.44, 4.3, -0.58], [-0.26, -0.79, 3.73]]}, {"site": "Bi4", "mean": 4.17, "tensor": [[3.71, -0.68, 0.2], [-0.64, 3.69, 0.24], [-0.35, 0.44, 5.1]]}, {"site": "Mg", "mean": 2.2, "tensor": [[2.16, -0.08, 0.03], [0.07, 2.25, -0.17], [-0.03, 0.01, 2.18]]}, {"site": "O1", "mean": -2.65, "tensor": [[-2.31, 0.66, -0.07], [0.7, -1.94, -1.11], [0.03, -1.03, -3.69]]}, {"site": "O2", "mean": -2.62, "tensor": [[-3.06, -0.64, -0.11], [-0.69, -2.97, 1.38], [0.35, 1.47, -1.83]]}, {"site": "O3", "mean": -2.57, "tensor": [[-2.8, 0.64, -0.36], [0.75, -2.01, -0.46], [-0.04, -0.63, -2.89]]}, {"site": "O4", "mean": -2.32, "tensor": [[-1.8, 0.09, -0.26], [-0.44, -3.2, 1.12], [-0.12, 1.02, -1.97]]}, {"site": "O5", "mean": -2.45, "tensor": [[-1.49, 0.08, 0.41], [-0.32, -1.8, -1.2], [-0.29, -0.84, -4.05]]}, {"site": "O6", "mean": -2.49, "tensor": [[-2.48, 0.15, 0.34], [0.29, -2.62, 0.46], [0.24, 0.88, -2.36]]}, {"site": "O7", "mean": -2.44, "tensor": [[-3.16, -0.15, -0.39], [0.14, -2.09, 0.69], [-0.69, 0.33, -2.08]]}, {"site": "O8", "mean": -2.73, "tensor": [[-2.71, 0.22, 0.76], [0.54, -2.94, -0.19], [1.31, -0.46, -2.55]]}]}, "ground_state": {"method": "r²SCAN", "program": "dft", "energy_above_hull_meV_per_atom": 101, "magnetic_order": "none"}, "notes_on_the_results": {"notes": ["The remaining notes are on the crystal's structure and ground state.", "The crystal's relaxation moved far from the starting structure.", "Another structure of this formula, one from the Materials Project in space group P-1, lies 12 meV per atom below the crystal."]}, "run_times": {"this_property": ["HSE06 single point (13 atoms, 3×3×3 k-mesh): 22 s on 16 vCPUs (Intel Xeon).", "HSE06 DFPT permittivity and Born charges with their ground state (13 atoms, 3×3×3 k-mesh, further k-points of its own for the field's response): 15 min on 16 vCPUs (Intel Xeon).", "Together these used 4.2 vCPU-hours."]}}